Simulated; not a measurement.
{"step": "cyclo[CCCH2CCHCHCHCH]* → cyclo[CCCH2CCCHCHCH]* + H*", "face": "IrAl(110)", "about": "Part of a network of reactions for the thermal atomic layer deposition of IrAl on itself. The slab was cut from the crystal at rev-vdW-DF2's lattice (a = 3.006 Å), and is 6.5 Å thick, with its lowest 50% of atoms held and Al and Ir outermost. In rev-vdW-DF2 it had the lowest surface energy, by only 1 to 3%, of 8 endings of 5 low-index faces that aren't polar, each in its smallest cell, at chemical potentials midway between those of the film's equilibria with its two neighbouring solids. In rev-vdW-DF2's tests of this slab with Cl, CO and an adatom, a finer k-mesh than the energies' moved an energy of adsorption by up to 0.04 eV (2.2%), a wider cell (where the site was the same) by 0.02 eV (1.0%), and more held layers by 0.08 eV (4.1%), where the percentages are of those energies' mean size.", "method": "Plane-wave PAW DFT in our DFT code. rev-vdW-DF2 made the structures and vibrations, from starts that learned potentials proposed, and r²SCAN+rVV10, optB88-vdW and RPBE are single points on those structures. optB88-vdW is close kin to rev-vdW-DF2, so their agreement shows little, and RPBE has no dispersion, so it binds large fragments too weakly. A star marks what is adsorbed. Each fragment is alone in its cell on a clean face, where a film that grows is crowded and rough. Energies are electronic, with no zero-point energy unless they say so. The slab is Al32Ir32, with its lowest 32 atoms held, in a cell of 1.02 nm² by 22.5 Å, with a dipole correction. Its k-mesh is 2×2 shifted for structures and 3×3 for energies, which are extrapolated from a Gaussian smearing of 0.2 eV. Each energy had a search for lower electronic states. rev-vdW-DF2's also tested for a magnet, and the other methods have spin only where it found one. Wavenumbers are with the slab held still, so by the reduced mass the stretch of a bond to one of its atoms is too low, by up to about half where that atom is much the lighter. Reactants and products are each at their lowest found, and apart, from runs that aren't among those timed here. Atoms count as bonded within 1.22 times the sum of their covalent radii plus 0.1 Å, and hollows of different stacking aren't told apart.", "search": "The learned potential PET-MAD began 18 scans and 40 guesses with the bonds half made, and refined the lowest, which it also tried at 24 other places. Another learned potential climbed from 32 copies of the lowest tops. DFT tried 3 of the lowest paths, and a lower one may exist. Moves between sites and conformers are taken to be faster than the step. One calculator jumped between all these structures, which is the likely cause of any warning on its trajectory's energy.", "known_errors": ["Against 15 barriers of small molecules on Ru, Rh, Ir and NiAl, derived from measurements (three are those of functionals that match molecular beams, one of them RPBE), the mean absolute error was 0.41 eV (46% of the mean size) in rev-vdW-DF2, 0.50 (55%) in r²SCAN+rVV10, 0.35 (39%) in optB88-vdW and 0.16 (18%) in RPBE. On average rev-vdW-DF2 put the 7 from the gas 0.56 eV (77%) too low, the 5 splittings on the surface 0.29 eV (31%) too low and the 3 recombinations 0.28 eV (22%) too high. In rev-vdW-DF2, 29 differences between them of over 0.2 eV (0.87 on average) were 58% off, and 86% had the right sign. So rev-vdW-DF2 missed our pass mark (0.2 eV and 25%, with differences under 50% off and 85% right in sign). RPBE met it. Trends between faces are barely tested. No measured case had a halogen, a precursor or a large ligand, or was on Mo or a silicide.", "A random 162 steps were searched again on PET-MAD alone, about three times as hard and from another seed. In rev-vdW-DF2 its top was over 0.1 eV lower (about 14% of a typical barrier) in 24, and that much higher in 11. Only 10 of the lower ones were converged saddles that lead to the products, and those were at most 0.5 eV lower.", "As a test of the program alone, VASP made r²SCAN+rVV10 single points on the same structures for 1099 steps of smaller fragments without spin. Its barriers differed from our DFT code's by a mean 0.004 eV (0.6% of their mean size), and by at most 0.03."], "outcome": "The top is a saddle that was converged on DFT's forces, with a negative curvature along its mode. DFT relaxations from its two sides gave the structures before and after it. Those could stop at 0.05 eV/Å, so either may be a shelf and no true minimum.", "top_above_the_reactants_eV": {"rev-vdW-DF2": 0.86, "r²SCAN+rVV10": 0.88, "optB88-vdW": 0.91, "RPBE": 0.82, "range": "0.09 eV, 10% of their mean size (0.05 eV without RPBE)"}, "reaction_energy_eV": {"rev-vdW-DF2": -0.51, "r²SCAN+rVV10": -0.66, "optB88-vdW": -0.44, "RPBE": -0.32, "range": "0.34 eV, 70% of their mean size (0.22 eV without RPBE)", "signs": "agree"}, "rates": {"about": "By transition-state theory, at kT/h over the highest in free energy of the top and the two sides, with no tunnelling, diffusion or count of equivalent paths. Where two fragments meet, a constant is per site, and is to be multiplied by both coverages. The adsorbate's atoms vibrate harmonically on a rigid slab, with imaginary modes and those under 50 cm⁻¹ raised to that, which understates the entropy of what is loosely bound.", "°C": [200, 300, 400], "forward": {"rev-vdW-DF2_zero_point_change_to_the_top_eV": -0.16, "rev-vdW-DF2_prefactor_over_the_top_at_300_°C_per_s": "1.5e+13", "log10_rate_constant_per_s": {"rev-vdW-DF2": [5.6, 7.0, 8.0], "r²SCAN+rVV10": [5.4, 6.8, 7.9], "optB88-vdW": [5.1, 6.6, 7.7], "RPBE": [6.0, 7.3, 8.3], "range": [0.9, 0.7, 0.6], "range_without_RPBE": [0.5, 0.4, 0.3]}}, "backward": {"rev-vdW-DF2_zero_point_change_to_the_top_eV": 0.0, "rev-vdW-DF2_prefactor_over_the_top_at_300_°C_per_s": "3.7e+12", "log10_rate_constant_per_s": {"rev-vdW-DF2": [-2.0, 0.6, 2.4], "r²SCAN+rVV10": [-3.8, -1.0, 1.1], "optB88-vdW": [-1.7, 0.8, 2.5], "RPBE": [0.4, 2.5, 4.0], "range": [4.2, 3.5, 2.9], "range_without_RPBE": [2.1, 1.8, 1.4]}}}, "in_rev-vdW-DF2": {"apart": {"cyclo[CCCH2CCHCHCHCH]*": "C to 1 Al and 1 Ir (×2); C to 1 Ir (×3)", "cyclo[CCCH2CCCHCHCH]*": "C to 2 Al and 1 Ir (×3); C to 1 Al and 1 Ir; C to 1 Ir", "H*": "H to 1 Ir"}, "along_the_path": {"before": {"eV_against_the_top_on_the_structures_mesh": -0.88, "parting_C7–H8_Å": 1.1, "bonded": "C to 1 Al and 1 Ir (×2); C to 1 Ir (×3)"}, "top": {"eV_against_the_top_on_the_structures_mesh": 0.0, "parting_C7–H8_Å": 1.55, "bonded": "C to 1 Al and 1 Ir (×4); H to 1 Ir"}, "after": {"eV_against_the_top_on_the_structures_mesh": -0.35, "parting_C7–H8_Å": 2.34, "bonded": "C to 1 Al and 1 Ir (×4); H to 1 Ir"}}, "at_the_top": {"bonds_to_the_slab_Å": {"C1–Ir(s)": [2.06], "C1–Al(s)": [2.5], "C2–Ir(s)": [2.07], "C2–Al(s)": [2.26], "C6–Ir(s)": [2.07], "C6–Al(s)": [2.27], "C7–Ir(s)": [2.17], "C7–Al(s)": [2.5], "H8–Ir(s)": [1.66]}, "own_bonds_Å": {"C1–C2": 1.4, "C2–C3": 1.53, "C3–C6": 1.54, "C6–C7": 1.43, "C7–C9": 1.41, "C9–C11": 1.41, "C1–C13": 1.43, "C11–C13": 1.38}, "bader_charge_e": -1.03, "bader_charges_e": {"C1": -0.22, "C2": -0.37, "C3": 0.04, "C6": -0.34, "C7": -0.24, "C9": -0.03, "C11": -0.01, "C13": -0.02}, "work_function_eV": {"clean": 5.22, "with_it": 4.26}, "d_band_centre_of_the_bonded_atoms_when_clean_eV": -1.69, "largest_move_of_a_slab_atom_Å": 0.25, "wavenumbers_cm-1": "858i 107 119 196 214 268 335 341 354 372 401 473 531 559 590 693 711 727 803 823 839 877 933 987 1001 1028 1097 1130 1160 1195 1320 1325 1369 1423 1440 1475 1884 2926 2980 3024 3043 3066", "structure_Å": "C1 0.00 0.00 1.66; C2 0.44 1.33 1.54; C3 -0.20 2.42 2.39; H4 -0.41 2.06 3.42; H5 0.39 3.34 2.45; C6 -1.49 2.58 1.57; C7 -2.50 1.59 1.73; H8 -3.94 2.06 1.42; C9 -2.71 0.62 2.74; H10 -3.76 0.39 2.95; C11 -1.78 -0.22 3.39; H12 -2.16 -0.83 4.21; C13 -0.56 -0.58 2.84; H14 -0.07 -1.49 3.22; Al(s) -0.97 1.31 -0.23; Ir(s) 0.02 -1.08 -0.10; Ir(s) 1.62 1.38 -0.17; Ir(s) -1.83 3.75 -0.11; Ir(s) -3.63 1.47 -0.11"}}, "run_times": ["a search for a fragment's poses with the learned potential PET-MAD (78 atoms): 459 s on 16 vCPUs (AMD EPYC).", "a search for a step's saddles with the learned potential PET-MAD (78 atoms): 935 s on 16 vCPUs (Intel Xeon).", "rev-vdW-DF2 search for a saddle and its ends in our DFT code, with the learned potential PET-MAD choosing the steps, 2 runs (78 atoms): 501 to 682 s each on 16 vCPUs (AMD EPYC, Intel Xeon).", "rev-vdW-DF2 relaxation of a slab in our DFT code (64 atoms): 18 s on 16 vCPUs (AMD EPYC).", "rev-vdW-DF2 single point on a slab in our DFT code, with a search for lower electronic states, 3 runs (64 to 78 atoms): 18 to 173 s each on 16 vCPUs (AMD EPYC).", "r²SCAN+rVV10 single point on a slab in our DFT code, with a search for lower electronic states, 2 runs (64 to 78 atoms): 67 to 86 s each on 16 vCPUs (AMD EPYC).", "optB88-vdW single point on a slab in our DFT code, with a search for lower electronic states, 2 runs (64 to 78 atoms): 24 to 26 s each on 16 vCPUs (AMD EPYC).", "RPBE single point on a slab in our DFT code, with a search for lower electronic states, 2 runs (64 to 78 atoms): 18 to 26 s each on 16 vCPUs (AMD EPYC).", "searches for saddles and their ends with a learned potential, and not DFT (78 atoms): 16 s on one shared H100.", "rev-vdW-DF2 force constants of an adsorbate by finite differences in our DFT code, 3 runs (78 atoms): 221 to 341 s each on 16 vCPUs (AMD EPYC)."]}